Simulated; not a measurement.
{"formula": "Pd6PtSn12", "space_group": "R-3", "property": "plasma frequency and Fermi velocity", "method": {"name": "r²SCAN", "program": "The DFT code and BoltzTraP2 26.3.1", "known_error": "In our tests on 28 metals, its plasma frequencies missed the measured ones by 13% in the median and were mostly too high, most of all in the magnets Fe and FeSn, at 1.7 and 2.6 times the measured."}, "notes": ["BoltzTraP2 interpolated the bands from 5878 irreducible k-points. The sums over the Fermi surface are at 300 K, without spin–orbit coupling. The plasma frequency is Drude's, unscreened. All electrons are taken to have one mean free path λ, which isn't calculated. Correlations that make electrons heavier are left out."], "values": {"plasma_frequency_eV": 4.59, "rms_fermi_velocity_1e5_m_per_s": 7.11, "resistivity_times_mean_free_path_1e-16_ohm_m2": 17.6, "lowest_plasma_frequency_eV": 4.2, "highest_plasma_frequency_eV": 4.77, "resistivity_times_mean_free_path_along_best_axis_1e-16_ohm_m2": 16.6, "resistivity_times_mean_free_path_along_worst_axis_1e-16_ohm_m2": 20.1}, "structure": {"cell": {"a": 11.852, "c": 11.083}, "sites": [["Pd", "18f", 0.0507, 0.254, 0.6562], ["Pt", "3a", 0, 0, 0], ["Sn", "18f", 0.042, 0.2254, 0.4043], ["Sn", "18f", 0.045, 0.2229, 0.8969]], "relaxed_in": "r²SCAN", "starting_structure": "a calculated one from the Alexandria database"}, "ground_state": {"method": "r²SCAN", "program": "dft", "energy_above_hull_meV_per_atom": 69, "magnetic_order": "none"}, "notes_on_the_results": {"notes": ["The plasma frequency is 4.77 eV in the ab plane and 4.20 along c, with a root mean square of 4.59. On their own k-mesh, these sums have 0.38 states per eV and atom at the Fermi level.", "The resistivity times λ is 16.6 × 10⁻¹⁶ Ω m² in the ab plane and 20.1 along c, with a harmonic mean of 17.6."]}, "run_times": {"this_property": ["r²SCAN single point with band energies, 20 runs (19 atoms, 5×5×5 k-mesh): from 26 s (bands at 96 k-points) to 2.7 min (bands at 735 k-points) on 16 vCPUs, summing to 31 min.", "BoltzTraP2, band interpolation and Boltzmann transport, 5 runs (19 atoms, 8 bands): from 3 s (32 irreducible k-points) to 16 s (1,722 irreducible k-points) on 4 vCPUs (Intel Xeon), summing to 33 s.", "BoltzTraP2, band interpolation and Boltzmann transport (19 atoms, 8 bands, 5,878 irreducible k-points): 90 s on 32 vCPUs (Intel Xeon).", "Together these used 9.0 vCPU-hours."]}}